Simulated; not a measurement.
{"formula": "AcCrGeO6", "space_group": "P-31c", "property": "refractive index and optical absorption", "method": {"name": "r²SCAN+U by independent particles, moved to HSE06's gap, without excitons, local fields, phonons or spin–orbit coupling", "program": "dft", "known_error": "We have no test on magnets, and in our tests on 54 other crystals with direct gaps over 1.2 eV, it missed the refractive index measured below the gap by 3% on average."}, "notes": ["The onsets share the error of HSE06's gap. In our tests on 44 magnetic insulators of 3d metals, HSE06 missed the measured gap, mostly an edge of absorption, by 0.7 eV on average, and was usually too wide.", "Coordinates of k are in the reciprocal axes of the conventional cell.", "The remaining notes are on the crystal's structure and ground state.", "r²SCAN+U can choose the wrong magnetic order, or give one to a crystal that really has none."], "caution": "Some of these results are doubtful; see the notes after them.", "values": {"refractive_index_at_long_wavelengths": 2.23, "electronic_permittivity": 4.97, "refractive_index_at_589_nm": 2.43, "refractive_index_at_589_nm_by_polarisation": {"across c": 2.44, "along c": 2.4}, "birefringence_at_long_wavelengths": 0.022, "birefringence_at_589_nm": 0.041, "abbe_number": null, "onset_of_direct_absorption_at_1_per_μm_eV": 2.43, "onset_above_band_gap_eV": 0.07, "onset_of_direct_absorption_at_10_per_μm_eV": 2.64, "direct_absorption_at_589_nm_per_μm": 0, "efficiency_of_an_ideal_solar_cell_0.5_μm_thick_by_direct_absorption_percent": 13.6}, "structure": {"cell": {"a": 5.006, "c": 10.626}, "sites": [["Cr", "2c", "1/3", "2/3", 0.25], ["Ac", "2b", 0, 0, 0], ["Ge", "2d", "2/3", "1/3", 0.25], ["O", "12i", 0.0031, 0.399, 0.1491]], "relaxed_in": "r²SCAN+U (U = 1 eV on Cr)", "starting_structure": "a calculated one from the Alexandria database"}, "ground_state": {"method": "r²SCAN+U", "program": "dft", "energy_above_hull_meV_per_atom": 83, "magnetic_order": "ferromagnetic", "kind_of_order_is_decided_in_this_method": false}, "notes_on_the_results": {"notes": ["Every transition is moved up by 1.48 eV, which makes the least direct gap 2.37 eV, as in HSE06. That is also its band gap, to within 0.02 eV.", "The transition across r²SCAN+U's least direct gap, at a point near k = (0.63, −0.31, 0.45), is weak: its Kane energy 2|p|²/m is 0.01 eV, as a mean over polarisations (0.02 across c and 0.00 along c). That is summed over the 2 transitions within about 0.03 eV of the lowest. No transition at that point up to 3.0 eV higher has a mean Kane energy of 1 eV.", "Some polarisation reaches 1 per μm at 2.41 eV, and at 2.51 eV all of them do, a spread of 0.09 eV. By axis, it is first reached at 2.41 eV across c and 2.51 eV along c.", "Up to 9 eV, the mean ε₂, smoothed by 0.1 eV, has peaks of 2.1 at 2.7 eV, 4.1 at 3.4 eV, 3.3 at 4.5 eV and 4.6 at 6.8 eV.", "The mean index rises by 0.3355 from 656 to 486 nm, for an Abbe number of 4.3, which doesn't count, since the crystal absorbs at or near those wavelengths.", "Sunlight (AM1.5G) offers 8.0 mA/cm² above the band gap of 2.36 eV, of which a film 500 nm thick on a mirror, with no reflection at its front, absorbs 7.2. With only the radiative loss of a perfect absorber with that gap, a film's efficiency would be 13.6%. That is as uncertain as the absorption near the edge.", "The shift exceeds the gap that it corrects, so the strength of the absorption near the edge is uncertain. Where that absorption is strong, the index is uncertain too, even at long wavelengths. In a magnet one shift for all transitions is crude, and those within an ion's own shell, which colour many such crystals, are missing.", "The remaining notes are on the crystal's structure and ground state.", "The magnetic order is undecided, since the lowest states are too close to rank with confidence.", "The gap depends on the order: in r²SCAN+U and on the same k-points, another state, with opposed spins and no net moment, has a gap that is 0.08 eV wider.", "In our tests on oxides of tetravalent or pentavalent Cr, so narrow a gap in r²SCAN with a U was typically a quarter of HSE06's. So it may be several times too narrow, though the only one that we could set against measurement was too wide."]}, "run_times": {"this_property": ["HSE06 single point with band energies (18 atoms, 32 k-points, bands at 3 k-points, spin-polarised): 1.8 min on 32 vCPUs (Intel Xeon).", "r²SCAN+U single point with independent-particle optics, 2 runs (18 atoms, 256 k-points, spin-polarised): 34 s (1 k-point for the optics, 58 empty bands) and 12 min (86 empty bands, k·p interpolation between the k-points) on 16 vCPUs (Intel Xeon).", "Together these used 4.3 vCPU-hours."]}}